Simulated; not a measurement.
{"formula": "Sc4CS", "space_group": "C2/m", "property": "plasma frequency and Fermi velocity", "method": {"name": "r²SCAN", "program": "The DFT code and BoltzTraP2 26.3.1", "known_error": "In our tests on 28 metals, its plasma frequencies missed the measured ones by 13% in the median and were mostly too high, most of all in the magnets Fe and FeSn, at 1.7 and 2.6 times the measured."}, "notes": ["BoltzTraP2 interpolated the bands from 463 irreducible k-points. The sums over the Fermi surface are at 300 K, without spin–orbit coupling. The plasma frequency is Drude's, unscreened. All electrons are taken to have one mean free path λ, which isn't calculated. Correlations that make electrons heavier are left out.", "These are the figures of the magnetic order that is given, and can change much with that order."], "caution": "The crystal's structure or ground state is in some doubt; see the notes after the results.", "values": {"plasma_frequency_eV": 2.28, "rms_fermi_velocity_1e5_m_per_s": 2.59, "resistivity_times_mean_free_path_1e-16_ohm_m2": 25.3, "lowest_plasma_frequency_eV": 2.18, "highest_plasma_frequency_eV": 2.36, "resistivity_times_mean_free_path_along_best_axis_1e-16_ohm_m2": 23.1, "resistivity_times_mean_free_path_along_worst_axis_1e-16_ohm_m2": 28.3}, "structure": {"cell": {"a": 12.629, "b": 3.44, "c": 6.09, "beta": 117.47}, "sites": [["Sc", "4i", 0.1216, 0, 0.8169], ["Sc", "4i", 0.3846, 0, 0.7482], ["C", "2a", 0, 0, 0], ["S", "2d", 0, 0.5, 0.5]], "relaxed_in": "r²SCAN", "starting_structure": "a calculated one from the Alexandria database"}, "ground_state": {"method": "r²SCAN", "program": "dft", "energy_above_hull_meV_per_atom": 65, "magnetic_order": "antiferromagnetic"}, "notes_on_the_results": {"notes": ["The plasma frequency is 2.36 eV along b, 2.31 at 11° from [10−1] and 2.18 at 31° from [101], with a root mean square of 2.28. On their own k-mesh, these sums have 0.58 states per eV and atom at the Fermi level.", "The resistivity times λ is 23.1 × 10⁻¹⁶ Ω m² at 17° from c, 25.2 along b and 28.3 at 17° from the normal to the bc plane, with a harmonic mean of 25.3.", "The remaining notes are on the crystal's structure and ground state.", "Another structure of this formula, one from Alexandria in space group Imma, lies 14 meV per atom below the crystal.", "Only some starts reach its moments, and DFT often gives such a metal moments that the real one lacks, so this one's may not be real."]}, "run_times": {"this_property": ["r²SCAN single point with band energies, 3 runs (6 atoms, 784 k-points, spin-polarised): from 15 s (bands at 176 k-points) to 44 s (bands at 463 k-points) on 16 vCPUs, summing to 80 s.", "BoltzTraP2, band interpolation and Boltzmann transport, 2 runs (6 atoms, 6 bands): 3 s (176 irreducible k-points) and 3 s (463 irreducible k-points) on 4 vCPUs (AMD EPYC).", "Together these used 22 vCPU-minutes."]}}